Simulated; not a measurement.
{"formula": "Sr3Co4Ga4", "space_group": "I-43m", "property": "magnetic moments under pressure", "method": {"name": "r²SCAN, from cells of slightly less and more volume with the shape and atoms relaxed, at 0 K", "program": "dft", "known_error": "In our tests of r²SCAN on three strongly magnetic metals, the net moment's fall with pressure was within 12% of the measured one in two of them, but three times too small in YFe₂, and in 29 crystals whose d ln m/d ln V was 1 or more, another meta-GGA found no magnetic order in half, and typically differed by a factor of two in the rest."}, "notes": ["The remaining notes are on the crystal's structure and ground state.", "r²SCAN puts the magnetic metals Cr, Fe and Co too low in energy beside many of their compounds, so one that has been made can seem unstable, most of all where that element is among its competing phases.", "r²SCAN can give a metal moments that are too large, or that the real one lacks, and can choose the wrong order."], "caution": "The crystal's structure or ground state is in some doubt; see the notes after the results.", "structure": {"cell": {"a": 7.592}, "sites": [["Sr", "6b", 0, 0.5, 0.5], ["Co", "8c", 0.1149, 0.1149, 0.1149], ["Ga", "8c", 0.3007, 0.3007, 0.3007]], "relaxed_in": "r²SCAN", "starting_structure": "a calculated one from the Alexandria database"}, "values": {"log_moment_slope_with_log_volume": 1.39, "hydrostatic_bulk_modulus_GPa": 63.9}, "ground_state": {"method": "r²SCAN", "program": "dft", "energy_above_hull_meV_per_atom": 137, "magnetic_order": "antiferromagnetic"}, "notes_on_the_results": {"notes": ["With 2% less and more volume (steps of 0.02 in ln V), and the shape and atoms relaxed, in the same magnetic order, the pressure changes by +1.33 and −1.22 GPa, which is a bulk modulus of 63.9 GPa.", "The integral of the spin density's size, which is 0.68 μB per atom, changes by −2.90% when squeezed and by +2.67% when stretched, so d ln m/d ln V is 1.39.", "The remaining notes are on the crystal's structure and ground state.", "In its magnetic order, a distortion strains the crystal by up to 1.7% and shifts atoms by up to 0.08 Å, which is averaged out in the structure that is given."]}, "run_times": {"this_property": ["r²SCAN relaxation in a fixed cell, 5 runs (11 atoms, 8×8×8 k-mesh, spin-polarised): from 48 s (1 step) to 1.9 min (5 steps) on 16 vCPUs (Intel Xeon), summing to 5.9 min."]}}